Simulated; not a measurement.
{"formula": "Ge2SeS", "space_group": "Pmc2_1", "property": "one free layer's structure and bands, and the energy to peel it off the crystal", "method": {"name": "r²SCAN+rVV10, with HSE06 for the gap that is marked so", "program": "dft", "known_error": "In our tests its exfoliation energies lay within the wide scatter of measurements for three crystals and 35% under the one measurement for a fourth, the gaps of 11 monolayers were on average a fifth narrower than tunnelling spectra give on a substrate (which itself narrows them), and the ionisation energies of three dichalcogenides were within 0.15 eV of the usual values on a substrate, so that with the narrow gaps their affinities came out 0.4 to 0.6 eV too large, while wide-gap BN's ionisation energy was 1.5 eV too small. Those tests were all without HSE06."}, "notes": ["X lies along the layer's a, and Y along its b.", "The layer's values leave out spin–orbit coupling.", "The layer was relaxed with about 14 Å of vacuum between its images, keeping its symmetry, and wasn't tested for distortions or unstable vibrations. Its cell is converged to about 0.3% by its stress, with any steps made between relaxations in fixed cells.", "The space group and the ground state are the bulk crystal's, as are the sizes of the errors in the later notes, though their warnings about the method hold for the layer too.", "The remaining notes are on the crystal's structure and ground state.", "The gap in r²SCAN+rVV10 is typically 20 to 30% too narrow, by our tests."], "caution": "Some of these results are doubtful; see the notes after them.", "structure": {"free_layer": {"layer_group_in_its_standard_setting": "pm11", "cell": {"a": 3.644, "b": 4.654, "gamma": 90.0}, "columns": ["element", "x", "y", "height_Å"], "atoms": [["Ge", 0.5, 0.7033, -1.3], ["Ge", 0.0, 0.1738, 1.3], ["Se", 0.0, 0.3282, -1.131], ["S", 0.5, 0.8311, 1.02]], "relaxed_in": "r²SCAN+rVV10"}, "bulk_crystal": {"cell": {"a": 3.703, "b": 4.499, "c": 10.748}, "sites": [["Ge", "2a", 0, 0.1086, 0], ["Ge", "2b", 0.5, 0.3558, 0.2485], ["Se", "2a", 0, 0.2617, 0.7685], ["S", "2b", 0.5, 0.2392, 0.4682]], "relaxed_in": "r²SCAN+rVV10", "starting_structure": "a calculated one from the Materials Project"}}, "values": {"exfoliation_energy_meV_per_Å2": 29.9, "exfoliation_energy_meV_per_atom": 124, "layer_band_gap_eV": 1.87, "layer_gap_is_direct": false, "layer_least_direct_gap_eV": 1.97, "layer_valence_top_at": "a point 0.8 of the way from Γ to Y", "layer_conduction_bottom_at": "a point 0.8 of the way from Γ to X", "layer_band_gap_hse06_eV": 2.21, "layer_ionisation_energy_eV": 5.25, "layer_electron_affinity_eV": 3.39, "layer_magnetic_order": "none", "layer_thickness_between_outermost_nuclei_Å": 2.6, "layer_strain_when_freed_percent": {"least": -1.6, "greatest": 3.4}, "layer_spacing_in_the_crystal_Å": 5.37, "shortest_contact_between_layers_Å": 3.33}, "ground_state": {"method": "r²SCAN+rVV10", "program": "dft", "energy_above_hull_meV_per_atom": 31, "magnetic_order": "none"}, "notes_on_the_results": {"notes": ["Where the edges lie is less sure than the gap, since other valleys may come close.", "In HSE06, by the DFT code, at the same positions and without spin–orbit coupling, the layer's gap is 2.21 eV, indirect by 0.21 eV. The crystal's gap in HSE06 is 1.55 eV.", "The shortest contact between the crystal's layers is Ge–Se, which may be partly a chemical bond, unlike those in the van der Waals crystals of our tests."]}, "run_times": {"this_property": ["r²SCAN+rVV10 single point, 8 runs: from 12 s (4 atoms, 30 k-points, cell with vacuum) to 43 s (8 atoms, 90 k-points) on 4 vCPUs, summing to 3.1 min.", "r²SCAN+rVV10 relaxation in a fixed cell, 5 runs (4 atoms, 30 k-points, cell with vacuum): from 55 s (4 steps) to 2.1 min (5 steps) on 4 vCPUs (Intel Xeon), summing to 7.3 min.", "r²SCAN+rVV10 single point with band energies, 3 runs (4 atoms, 35 k-points, cell with vacuum): from 10 s (bands at 10 k-points) to 27 s (bands at 74 k-points) on 4 vCPUs, summing to 56 s.", "HSE06 single point with band energies, 2 runs: 91 s (4 atoms, 50 k-points, bands at 3 k-points) and 2.5 min (8 atoms, 96 k-points, bands at 4 k-points) on 16 vCPUs.", "Together these used 1.8 vCPU-hours."]}}